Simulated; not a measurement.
{"formula": "LaAg3Al2", "space_group": "P6/mmm", "property": "surface energy and work function", "of": {"face": "(1 0 -1 0)", "termination": "half a plane of LaAg, with Al at 1.66 Å beneath it as cut"}, "method": {"name": "r²SCAN on a slab", "program": "dft", "known_error": "In our r²SCAN tests, work functions were 0.2 eV too low on average and up to 0.7 (37 faces of 16 crystals), and five elements' mean surface energies within 21% of measurement; compounds' are untested."}, "notes": ["The surface stress is rough: in our test on one face of a metal, it went from 0.8 to 1.9 N/m with the mesh and the thickness.", "The cut leaves half of one plane on each side, and a face that ends in a whole plane can have very different values.", "The slab is bare and stoichiometric. A learned potential (PET-OMat) chose its cut and starting positions, from which r²SCAN relaxed it. A reconstruction may have been missed, and no other thickness was tried.", "The remaining notes are on the crystal's structure and ground state.", "A real form can lie above another if it is made at high pressure or temperature. DFT can also misrank two forms, as r²SCAN puts rutile above anatase, and hcp Co above bcc."], "structure": {"cell": {"a": 5.754, "c": 4.239}, "sites": [["La", "1a", 0, 0, 0], ["Ag", "3g", 0.5, 0, 0.5], ["Al", "2c", "1/3", "2/3", 0]], "relaxed_in": "r²SCAN", "starting_structure": "a calculated one from the Materials Project", "slab": {"atoms": 36, "thickness_A": 14.9, "surface_cell": {"a": 7.15, "b": 7.15, "gamma": 72.8}}}, "values": {"surface_energy_J_per_m2": 1.23, "work_function_eV": 3.0, "tensile_surface_stress_averaged_over_directions_N_per_m": 1.1, "outer_atoms_move_out_from_slab_middle_A": {"La": -0.4, "Ag": -0.13}}, "ground_state": {"method": "r²SCAN", "program": "dft", "energy_above_hull_meV_per_atom": 85, "magnetic_order": "none"}, "notes_on_the_results": {"notes": ["The cut breaks 24.6 La–Ag (3.57 Å), 12.3 La–Al (3.32 Å), 8.2 Ag–Ag (2.88 Å), 8.2 Ag–Al (2.69 Å) and 4.1 La–La (4.24 Å) bonds per nm², for the two new faces together.", "Another cut of this face gives 1.19 J/m², as the mean of its two sides.", "Another cut of this face gives 1.18 J/m², as the mean of its two sides.", "The remaining notes are on the crystal's structure and ground state.", "The crystal lies 85 meV per atom above another structure of this formula, one from the Materials Project in space group Cmmm."]}, "run_times": {"this_property": ["The learned potential PET-OMat, first guess at the structure, which DFT may not use (6 atoms): 10 s on 4 vCPUs (AMD EPYC).", "The learned potential PET-OMat, screening and relaxations of candidate slabs, 3 runs (at most 112 atoms): from 31 s (1 face) to 4.1 min (12 faces) on 16 vCPUs, summing to 5.4 min.", "r²SCAN relaxation in a fixed cell, 7 runs (cell with vacuum): from 20 s (24 atoms, 49 k-points, 6 steps) to 2.8 min (60 atoms, 18 k-points, 5 steps) on 16 vCPUs (AMD EPYC), summing to 8.9 min.", "r²SCAN single point, 10 runs: from 17 s (24 atoms, 100 k-points, cell with vacuum) to 2.2 min (60 atoms, 32 k-points, cell with vacuum) on 16 vCPUs (AMD EPYC), summing to 9.3 min.", "r²SCAN single point, 3 runs (6 atoms): from 17 s (1,600 k-points) to 47 s (1,792 k-points) on 4 vCPUs (AMD EPYC), summing to 1.8 min.", "Together these used 6.4 vCPU-hours.", "These runs were for 7 cuts of its faces together."]}}